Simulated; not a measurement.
{"formula": "CrZr6I12", "space_group": "R-3", "property": "dielectric response", "method": {"name": "r²SCAN perturbation theory for the field, and r²SCAN+rVV10 finite displacements for the vibrations, at 0 K", "program": "dft", "known_error": "In our tests against measurements, in r²SCAN, electronic permittivities over 5, in transition metals' compounds, were typically 16% too high (12 crystals), and static ones under 20 in those compounds were 13% off (10, mostly measured at room temperature)."}, "notes": ["In our tests on crystals that have gaps under 1.5 eV and no Pb or Bi, the electronic permittivity was up to 40% off.", "The indices and the reflectance, at normal incidence, hold well below the gap and above the vibrations, and the polarisability is by Clausius and Mossotti's relation. A single permittivity is a mean over directions, and the single index and the reflectance follow from the mean electronic permittivity. The principal indices are listed lowest first, and the birefringence is their spread.", "Tensors have x along a and y in the plane of a and b, and a Born tensor is that of the atom at its site's listed position, with a row for each direction of the field. An element's sites are numbered in the structure's order.", "The listed frequencies are harmonic, at Γ and transverse, with each degenerate set given once. Stability away from Γ wasn't calculated.", "The values leave out spin–orbit coupling.", "The remaining notes are on the crystal's structure and ground state.", "r²SCAN puts the magnetic metals Cr, Fe and Co too low in energy beside many of their compounds, so this crystal's energy above the hull may be too high."], "caution": "Some of these results are doubtful; see the notes after them.", "structure": {"cell": {"a": 14.855, "c": 10.134}, "sites": [["Cr", "3a", 0, 0, 0], ["Zr", "18f", 0.0434, 0.151, 0.8578], ["I", "18f", 0.0241, 0.5874, 0.6652], ["I", "18f", 0.0516, 0.1789, 0.3289]], "relaxed_in": "r²SCAN+rVV10", "starting_structure": "a calculated one from the Materials Cloud three-dimensional crystals database, as copied in the data set Massive Atomic Diversity"}, "values": {"static_permittivity": 9.11, "electronic_permittivity": 6.46, "ionic_permittivity": 2.65, "refractive_index": 2.54, "principal_refractive_indices": [2.468, 2.577, 2.577], "birefringence": 0.109, "reflectance_below_the_gap": 0.189, "electronic_polarisability_Å3_per_formula_unit": 99.5, "static_permittivity_tensor": [[9.6, 0, 0], [0, 9.6, 0], [0, 0, 8.13]], "electronic_permittivity_tensor": [[6.64, 0, 0], [0, 6.64, 0], [0, 0, 6.09]], "born_charges_e": [{"site": "Cr", "mean": -5.56, "tensor": [[-5.87, -0.04, 0], [0.04, -5.87, 0], [0, 0, -4.96]]}, {"site": "Zr", "mean": 3.17, "tensor": [[3.21, 0.06, -0.36], [0.01, 3.4, 0.01], [-0.36, 0.04, 2.89]]}, {"site": "I1", "mean": -1.3, "tensor": [[-2.06, -0.77, -0.43], [-0.69, -0.91, -0.64], [-0.43, -0.58, -0.92]]}, {"site": "I2", "mean": -0.94, "tensor": [[-0.95, -0.05, 0.13], [-0.08, -0.73, -0.57], [0.15, -0.63, -1.14]]}], "infrared_active_frequencies_cm-1": [51, 59, 62, 69, 72, 76, 91, 95, 104, 109, 139, 150, 176, 181, 192, 192, 371, 375], "permittivity_that_each_adds": [0.01, 0.04, 0.18, 0.01, 0.02, 0.01, 0.17, 0.33, 0.0, 0.0, 0.76, 0.16, 0.01, 0.1, 0.14, 0.2, 0.38, 0.13], "other_optical_frequencies_cm-1": [43, 44, 60, 62, 69, 71, 81, 82, 86, 106, 115, 124, 155, 155, 163, 200, 202, 222], "highest_polar_longitudinal_frequency_cm-1": 388}, "ground_state": {"method": "r²SCAN+rVV10", "program": "dft", "energy_above_hull_meV_per_atom": 1, "magnetic_order": "none"}, "notes_on_the_results": {"notes": ["The least direct gap is only 1.09 eV in r²SCAN+rVV10, whose gaps are usually too narrow, so the electronic permittivity and the figures that grow with it may be too large. In our tests r²SCAN's ε∞ was 7% above measurement in GaAs, but 29% in Cu₂O, whose band edge has d states.", "Of the 2.65 that the ions add to the mean permittivity, 0.76 comes from the vibration at 139 cm⁻¹ (kinetic energy 49% I and 45% Zr), 0.38 from that at 371 cm⁻¹ (87% Cr and 13% Zr) and 0.33 from that at 95 cm⁻¹ (86% I and 13% Zr). The lowest vibration that adds 0.1 or more is at 62 cm⁻¹ (87% I and 12% Zr), and adds 0.18. The polar vibrations' mean frequency, weighted by what each adds and taken over inverse squares, is 122 cm⁻¹. That leaves out those under 62 cm⁻¹, which together add only 0.05.", "The lowest optical vibration's kinetic energy is 95% I, and the highest one's 87% Cr and 13% Zr.", "The structure's symmetry forbids piezoelectricity.", "The remaining notes are on the crystal's structure and ground state.", "At its size, the gap in r²SCAN+rVV10 is typically 20 to 40% too narrow, by our tests, and can be under half the real one."]}, "run_times": {"this_property": ["r²SCAN+rVV10 finite-difference Γ-point phonons with their ground state (19 atoms, 54 k-points): 17 min on 16 vCPUs (Intel Xeon).", "r²SCAN DFPT permittivity and Born charges with their ground state (19 atoms, 54 k-points, further k-points of its own for the field's response): 89 s on 16 vCPUs (Intel Xeon).", "Together these used 4.9 vCPU-hours."]}}